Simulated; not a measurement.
{"material": "amorphous SiO₂", "defect": "Sb in place of Si", "method": "These results are calculated by density functional theory, in the hybrid HSE06 unless a key names another functional. The film is modelled by 6 periodic cells, with no surface, which were chosen from 12 for a low energy, a wide gap and few dangling bonds. First the learned potential PET-MAD-S 1.6 quenched them from the melt at about 80 K/ps, with springs to keep hot anions from pairing. r²SCAN then aged each by keeping whichever of over 100 local disturbances lowered it, and r²SCAN+rVV10 relaxed it to zero stress. Plain r²SCAN then relaxed its atoms once more. Each site is a random Si atom of a cell. The film only relaxes about the defect, and isn't melted or annealed with it, so an impurity that was there during growth may be bonded otherwise. Our plane-wave PAW DFT code relaxed each charge at fixed volume and spin, first in r²SCAN (500 eV) from distorted starts and from the neighbouring charges' structures, and then in HSE06 (450 eV) from the best of those, at the k-point (¼, ¼, ¼), with Γ too for the band edges. Spin–orbit coupling and zero-point motion are left out. Charged cells have Kumagai and Oba's correction, and vertical levels that of Gake et al., both in our own code, with the film's dielectric constants from perturbation theory in r²SCAN, at Γ in one to three of its cells.", "known_error": "In our tests, mostly on vacancies, H and main-group guests in oxides and nitrides, a site's thermodynamic level in HSE06 moved by 0.05 eV in VASP at the same structures (root mean square), by 0.2 in a cell four times as large, and by 0.2 with 60% more starts, which moved a mean of six sites by 0.1. Most hardly moved, and a few by 1 eV or more. Those starts moved HSE06's vertical levels by 0.4 eV, and formation energies in both HSE06 and r²SCAN by 0.2, apart from two sites in Si₃N₄. Where we compared them, HSE06's gaps of such cells lay from about 1.5 eV under measured ones (SiO₂ and AlN) to about 1 over (Nb₂O₅), so whether a level near an edge is in a real film's gap isn't settled.", "check_against_measurements": "In HSE06, eleven vertical levels in amorphous oxides were 0.9 eV from measured absorption, photoemission and detrapping energies (root mean square), which misses our bar of 0.6, though an absorption also has the attraction that these leave out. The error in a change was 1.2 eV, against 2.1 for predicting none. HSE06's thermodynamic levels in two silicate glasses failed against redox potentials in melts: under 80% of pairs were in order, and changes were worse than predicting none. A melt compensates each charge and these cells don't, and the errors follow the defect's charge, by about 1 eV for each unit.", "warnings": ["Some of these results are doubtful; see the notes after them."], "definitions": "A level is the Fermi level at which two relaxed charges are equal in energy, whatever barrier lies between them. A vertical level keeps the atoms of its first charge, and has no attraction between electron and hole. Each method's edges are its own highest filled and lowest empty levels of the same cell with nothing added. They can be tail states, and they and the film's own traps can lie on the miscoordinated atoms that a fast quench leaves. U is the level at which a charge gains an electron less that at which it loses one. It is given only at sites where every carrier is on or beside the defect, and the spin on the Sb changes in both steps with no bond between anions made or broken, so its mean needn't be the difference of the mean levels. A carrier counts as spread if under about half of it lies in a sphere of 15 atoms' volume. So small a cell can't hold a shallow, hydrogen-like state. A state with no unpaired electron is spin-restricted. Each method has its own state of each charge, which is the lowest that it found, except that one with a spread carrier has to be 0.7 eV lower to count, and one with a carrier trapped elsewhere 0.5 eV. Charges that weren't tried can be lower, as the film itself can trap further carriers. A bond is any contact within 0.45 Å of the covalent radii's sum that no third atom bridges at over 80°. Formation energies have the Fermi level at the method's own valence edge, and exchange atoms with rhombohedral Sb and Si. They leave out what the glass itself gained, where undoing the defect shows a gain. If the Sb held all the change, its formal valence would be the charge plus 4. An atom's spin or share is that in its Voronoi cell.", "charges_tried": ["+1", "0", "−1"], "site": "6 of 6", "place_angstrom": [9.61, 0.86, 0.18], "bonds_of_the_Si_that_was_there_in_r2scan": "O at 1.61, O at 1.61, O at 1.64, O at 1.64 Å", "the_host_cells_atoms_by_number_of_bonds_in_r2scan": {"O": {"2": 72}, "Si": {"4": 36}}, "structure_before_relaxing_made_from_the_r2scan_host": {"lattice_angstrom": [[11.895, -0.315, -0.535], [-0.315, 11.763, -0.245], [-0.535, -0.245, 11.568]], "positions_angstrom": {"O1": [7.01, 2.31, 7.44], "O2": [3.79, 7.68, 5.48], "O3": [6.27, 6.72, 5.61], "O4": [5.13, 6.77, 0.76], "O5": [3.93, 9.84, 2.13], "O6": [6.2, 2.15, 0.77], "O7": [4.77, 0.91, 2.58], "O8": [8.99, 0.63, 6.83], "O9": [10.83, 5.07, 5.82], "O10": [11.4, 1.51, 8.77], "O11": [4.18, 3.23, 3.4], "O12": [0.66, 2.2, 5.0], "O13": [10.05, 10.08, 6.47], "O14": [0.04, 6.63, 8.41], "O15": [2.13, 10.5, 0.28], "O16": [8.41, 5.44, 6.81], "O17": [2.08, 1.24, 6.97], "O18": [3.14, 10.77, 6.29], "O19": [2.69, 3.73, 0.5], "O20": [10.22, 3.77, 8.01], "O21": [8.09, 3.7, -0.16], "O22": [11.34, 9.87, 0.41], "O23": [8.19, 1.07, -0.55], "O24": [7.39, 6.51, 1.95], "O25": [7.14, 1.1, 5.07], "O26": [2.71, 5.65, 10.67], "O27": [1.07, 5.8, 0.58], "O28": [11.13, 7.71, 5.82], "O29": [10.66, 0.18, 4.89], "O30": [2.34, 1.82, 2.39], "O31": [4.39, 5.68, 4.0], "O32": [10.57, 6.44, 10.13], "O33": [2.72, 7.92, 7.86], "O34": [10.15, 0.17, 10.63], "O35": [3.76, 1.35, 0.21], "O36": [8.92, 3.07, 5.81], "O37": [5.31, 3.92, 5.64], "O38": [3.78, 5.61, 7.1], "O39": [8.96, 4.37, 2.26], "O40": [5.44, 11.28, 0.52], "O41": [9.53, -0.34, 1.28], "O42": [0.64, 4.11, 9.96], "O43": [2.88, 8.02, 0.55], "O44": [6.59, 4.36, 3.34], "O45": [10.07, 8.13, 8.19], "O46": [5.7, 10.63, 5.77], "O47": [10.46, 4.79, 0.2], "O48": [4.04, 7.93, 10.1], "O49": [5.84, 2.22, 9.77], "O50": [2.49, 10.02, 9.41], "O51": [0.55, 3.34, 7.46], "O52": [8.44, 6.0, 4.28], "O53": [2.68, 3.6, 5.96], "O54": [6.37, 9.0, 1.28], "O55": [4.45, 3.1, 7.88], "O56": [3.46, 1.0, 4.77], "O57": [0.42, 8.62, 10.13], "O58": [10.0, 2.28, 0.91], "O59": [5.52, 7.82, 3.32], "O60": [1.1, 1.72, 0.12], "O61": [11.25, 7.17, 1.14], "O62": [8.12, 10.59, 4.76], "O63": [6.15, 10.86, 3.13], "O64": [8.51, 7.96, 6.07], "O65": [1.36, 9.08, 2.39], "O66": [5.13, 0.51, 7.88], "O67": [4.7, 9.65, 8.07], "O68": [0.16, 11.23, 9.79], "O69": [-0.16, 0.5, 3.05], "O70": [0.94, 11.39, 4.85], "O71": [10.65, 9.41, 2.6], "O72": [1.41, 6.48, 6.14], "Si73": [6.69, 2.12, 11.11], "Si74": [2.58, 0.16, 5.86], "Si75": [11.22, 7.31, 8.96], "Si76": [-0.22, 8.99, 2.05], "Si77": [2.59, 9.38, 1.37], "Si78": [11.45, 6.03, 0.0], "Si79": [4.05, 4.07, 6.67], "Si80": [5.48, 10.26, 1.8], "Si81": [9.93, 8.48, 6.62], "Si82": [5.12, 0.99, 1.01], "Si83": [1.14, 10.05, 10.3], "Si84": [6.65, 11.24, 4.6], "Si85": [9.39, 3.79, 0.82], "Si86": [8.01, 1.81, 6.27], "Si87": [10.57, 10.74, 1.59], "Si88": [7.88, 6.53, 5.71], "Si89": [4.62, 10.83, 6.95], "Si90": [1.51, 4.69, 11.2], "Si91": [9.32, 11.23, 5.64], "Si92": [5.01, 7.03, 4.63], "Si93": [6.11, 7.49, 1.82], "Si94": [2.91, 6.91, 6.63], "Si95": [7.85, 5.31, 2.94], "Si96": [2.47, 2.16, 0.8], "Si97": [-0.25, 3.35, 8.85], "Si98": [0.13, 0.71, 4.62], "Si99": [1.46, 2.62, 6.36], "Si100": [9.59, 4.33, 6.61], "Si101": [5.17, 4.27, 4.07], "Si102": [5.61, 2.02, 8.21], "Si103": [-0.3, 0.79, 10.53], "Si104": [3.52, 8.88, 8.88], "Si105": [3.64, 1.73, 3.36], "Si106": [3.45, 6.96, 11.27], "Si107": [-0.07, 6.61, 6.78], "Sb108": [9.61, 0.86, 0.18]}}, "gap_in_hse06_ev": 7.48, "gap_in_r2scan_ev": 6.37, "levels": [{"charges": "+1/0", "above_valence_edge_in_hse06_ev": 2.99, "below_conduction_edge_in_hse06_ev": 4.49, "above_valence_edge_in_r2scan_ev": 2.03}, {"charges": "0/−1", "above_valence_edge_in_hse06_ev": 3.76, "below_conduction_edge_in_hse06_ev": 3.72, "above_valence_edge_in_r2scan_ev": 2.9}], "vertical_levels": [{"from_charge": "+1", "to_charge": "0", "above_valence_edge_in_hse06_ev": 4.74, "below_conduction_edge_in_hse06_ev": 2.75}, {"from_charge": "0", "to_charge": "+1", "above_valence_edge_in_hse06_ev": 0.89, "below_conduction_edge_in_hse06_ev": 6.59}, {"from_charge": "0", "to_charge": "−1", "above_valence_edge_in_hse06_ev": 5.31, "below_conduction_edge_in_hse06_ev": 2.18}, {"from_charge": "−1", "to_charge": "0", "above_valence_edge_in_hse06_ev": 2.38, "below_conduction_edge_in_hse06_ev": 5.1}], "u_by_charge_in_hse06_ev": {"0": 0.77}, "states_in_hse06": [{"charge": "+1", "unpaired_electrons": 0, "lowest_of_the_charges_tried_at_fermi_levels": "below 2.99 eV", "formation_energy_in_r2scan_ev": 4.47, "correction_included_in_hse06_ev": 0.59, "bonds_of_the_added_Sb": "O at 1.85, O at 1.85, O at 1.87, O at 1.88 Å", "unpaired_electrons_tried_in_either_method": [0], "starts": {"HSE06": 1, "r²SCAN": 8}, "largest_force_ev_per_angstrom": 0.012, "relaxed_positions_of_atoms_that_moved_over_0.15_angstrom": {"O13": [9.92, 10.07, 6.65], "O22": [11.32, 9.71, 0.56], "O23": [8.06, 1.04, -0.7], "O29": [10.75, 0.1, 5.07], "O34": [10.25, -0.1, 10.46], "O41": [9.44, -0.7, 1.43], "O48": [4.15, 7.83, 10.03], "O49": [5.84, 2.39, 9.72], "O50": [2.62, 9.94, 9.49], "O58": [10.04, 2.31, 1.12], "O61": [11.33, 7.01, 1.26], "O65": [1.46, 8.96, 2.4], "O68": [0.36, 11.26, 9.71], "O69": [-0.33, 0.38, 3.13], "O71": [10.77, 9.2, 2.78], "Si76": [-0.13, 8.82, 2.17], "Si87": [10.57, 10.49, 1.78], "Sb108": [9.63, 0.72, 0.22]}}, {"charge": "0", "unpaired_electrons": 1, "carriers": "on or beside the defect", "lowest_of_the_charges_tried_at_fermi_levels": "above 2.99 eV and below 3.76 eV", "formation_energy_in_r2scan_ev": 6.49, "bonds_of_the_added_Sb": "O at 1.90, O at 1.95, O at 1.98, O at 2.02 Å", "atoms_with_most_spin": [{"atom": "Sb108", "spin": 0.42}, {"atom": "O23", "spin": 0.23, "from_the_added_atom_angstrom": 2.0, "bonds": "Si at 1.63, Sb at 1.98 Å"}, {"atom": "O41", "spin": 0.2, "from_the_added_atom_angstrom": 2.0, "bonds": "Si at 1.61, Sb at 2.02 Å"}], "unpaired_electrons_tried_in_either_method": [1], "starts": {"HSE06": 1, "r²SCAN": 12}, "largest_force_ev_per_angstrom": 0.016, "relaxed_positions_of_atoms_that_moved_over_0.15_angstrom": {"O1": [6.91, 2.39, 7.3], "O6": [6.42, 2.1, 0.49], "O7": [5.01, 1.15, 2.5], "O10": [11.27, 1.5, 8.87], "O11": [4.04, 3.33, 3.29], "O13": [9.79, 10.05, 6.76], "O18": [3.27, 10.89, 6.29], "O19": [2.8, 3.63, 0.37], "O21": [8.13, 3.91, -0.19], "O22": [11.3, 9.63, 0.57], "O23": [8.28, 1.52, -1.32], "O27": [1.17, 5.66, 0.57], "O28": [11.01, 7.78, 5.98], "O29": [10.85, -0.04, 5.15], "O30": [2.46, 1.67, 2.27], "O31": [4.31, 5.76, 3.9], "O32": [10.62, 6.34, 10.27], "O34": [10.24, -0.09, 10.73], "O35": [3.91, 1.29, 0.12], "O37": [5.15, 3.97, 5.53], "O40": [5.62, 11.32, 0.56], "O41": [9.38, -0.82, 1.61], "O45": [9.91, 7.98, 8.35], "O46": [5.83, 10.77, 5.91], "O47": [10.61, 4.6, 0.33], "O49": [5.75, 2.78, 9.61], "O51": [0.43, 3.19, 7.43], "O53": [2.49, 3.69, 5.86], "O55": [4.27, 3.06, 7.68], "O56": [3.59, 1.03, 4.67], "O58": [9.73, 2.19, 1.05], "O61": [11.41, 6.96, 1.29], "O64": [8.37, 7.93, 6.18], "O65": [1.48, 8.97, 2.41], "O66": [5.18, 0.6, 8.07], "O69": [-0.29, 0.31, 3.15], "O70": [1.1, 11.36, 4.77], "O71": [10.81, 9.16, 2.81], "O72": [1.32, 6.62, 6.16], "Si73": [6.74, 2.43, 10.81], "Si74": [2.7, 0.22, 5.77], "Si76": [-0.12, 8.79, 2.19], "Si78": [11.55, 5.88, 0.09], "Si79": [3.89, 4.11, 6.54], "Si81": [9.77, 8.44, 6.8], "Si82": [5.3, 1.04, 0.92], "Si87": [10.53, 10.44, 1.79], "Si89": [4.7, 10.94, 7.06], "Si96": [2.58, 2.06, 0.69], "Si98": [0.15, 0.57, 4.68], "Si101": [5.06, 4.34, 3.96], "Si102": [5.54, 2.17, 8.13], "Sb108": [9.2, 0.56, 0.15]}}, {"charge": "−1", "unpaired_electrons": 0, "carriers": "on or beside the defect", "lowest_of_the_charges_tried_at_fermi_levels": "above 3.76 eV", "formation_energy_in_r2scan_ev": 9.39, "correction_included_in_hse06_ev": 0.28, "bonds_of_the_added_Sb": "O at 1.96, O at 2.05, O at 2.10, O at 2.17 Å", "unpaired_electrons_tried_in_either_method": [0, 2], "starts": {"HSE06": 1, "r²SCAN": 20}, "largest_force_ev_per_angstrom": 0.037, "relaxed_positions_of_atoms_that_moved_over_0.15_angstrom": {"O1": [6.92, 2.4, 7.25], "O6": [6.48, 2.02, 0.3], "O7": [5.09, 1.26, 2.42], "O11": [4.01, 3.36, 3.29], "O13": [9.79, 10.05, 6.73], "O17": [2.2, 1.31, 6.81], "O18": [3.33, 10.93, 6.29], "O19": [2.81, 3.63, 0.36], "O21": [8.04, 4.03, -0.14], "O22": [11.26, 9.58, 0.55], "O23": [8.43, 1.8, -1.52], "O27": [1.14, 5.65, 0.53], "O28": [11.03, 7.79, 5.98], "O29": [10.88, -0.08, 5.11], "O30": [2.5, 1.65, 2.22], "O31": [4.31, 5.78, 3.9], "O32": [10.59, 6.32, 10.26], "O34": [10.23, -0.07, 10.72], "O35": [3.92, 1.31, 0.06], "O37": [5.17, 3.99, 5.5], "O41": [9.39, -0.8, 1.72], "O42": [0.74, 4.05, 9.85], "O44": [6.49, 4.43, 3.22], "O45": [9.91, 7.99, 8.34], "O46": [5.88, 10.8, 5.94], "O47": [10.59, 4.55, 0.32], "O49": [5.75, 2.92, 9.56], "O51": [0.45, 3.18, 7.39], "O53": [2.49, 3.71, 5.82], "O55": [4.27, 3.04, 7.62], "O56": [3.64, 1.01, 4.6], "O58": [9.56, 2.13, 0.97], "O60": [1.21, 1.65, 0.01], "O61": [11.38, 6.92, 1.28], "O63": [6.03, 10.85, 3.24], "O65": [1.46, 8.92, 2.4], "O66": [5.22, 0.62, 8.11], "O69": [-0.17, 0.24, 3.12], "O70": [1.16, 11.34, 4.78], "O71": [10.82, 9.13, 2.81], "O72": [1.33, 6.63, 6.17], "Si73": [6.82, 2.52, 10.69], "Si74": [2.76, 0.23, 5.74], "Si75": [11.15, 7.24, 9.07], "Si76": [-0.15, 8.76, 2.17], "Si78": [11.51, 5.83, 0.08], "Si79": [3.9, 4.11, 6.5], "Si81": [9.78, 8.45, 6.79], "Si82": [5.33, 1.06, 0.83], "Si87": [10.51, 10.44, 1.78], "Si89": [4.75, 10.97, 7.08], "Si96": [2.59, 2.06, 0.65], "Si98": [0.2, 0.53, 4.64], "Si101": [5.05, 4.36, 3.93], "Si102": [5.57, 2.21, 8.12], "Si105": [3.78, 1.78, 3.2], "Sb108": [9.0, 0.43, -0.03]}}], "notes_on_the_results": {"warnings": ["HSE06 often shares a hole between two O in silica, as at five of our six sites of Al there, where spin resonance finds it on one."]}}